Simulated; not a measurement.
{"formula": "MgAl10O16", "space_group": "R3m", "property": "Raman spectrum", "method": {"name": "harmonic modes at Γ, from force constants, Born charges and Raman tensors by perturbation theory in r²SCAN, with Placzek's formula for a powder's areas at 532 nm and 300 K, off resonance", "program": "The DFT code for the Raman tensors for the vibrations, the Born charges and the permittivity for the crystal's structure, with our own scripts for the modes, their symmetries and their areas", "known_error": "In our tests on 40 insulators, half of 110 measured Raman lines were met within 1.4%, and nine in ten within 7%; the line of largest area was the one that is measured strongest in 8 of 10 crystals (whose spectra we took from memory), and no efficiency was set against a measured one."}, "notes": ["Strongest means of largest area. Widths aren't calculated, and a narrow line may stand taller.", "Only a few kinds of bond are examined in naming a mode's motion, so it may also stretch others.", "The remaining notes are on the crystal's structure and ground state.", "The gap in r²SCAN is typically 20 to 30% too narrow, by our tests."], "caution": "Some of these results are doubtful; see the notes after them.", "values": {"lines_allowed_by_symmetry": 46, "strongest_line_cm-1": 254, "strongest_line_percent_of_area": 11, "strongest_line_efficiency_1e-9_per_cm_per_sr": 3.0, "total_efficiency_1e-9_per_cm_per_sr": 27, "lines": [{"frequency_cm-1": 143, "symmetry": "E", "area_percent_of_strongest": 23, "kinetic_energy_and_motion": "Al 52%, O 45%"}, {"frequency_cm-1": 225, "symmetry": "E", "area_percent_of_strongest": "<1", "kinetic_energy_and_motion": "Al 58%, O 35%"}, {"frequency_cm-1": 254, "symmetry": "A1", "area_percent_of_strongest": 100, "kinetic_energy_and_motion": "O 37%, Al 35%, Mg 27%"}, {"frequency_cm-1": 259, "symmetry": "E", "area_percent_of_strongest": 4, "kinetic_energy_and_motion": "Al 64%, O 36%"}, {"frequency_cm-1": 279, "symmetry": "E", "area_percent_of_strongest": 6, "kinetic_energy_and_motion": "Al 46%, O 43%"}, {"frequency_cm-1": 304, "symmetry": "E", "area_percent_of_strongest": 39, "kinetic_energy_and_motion": "Al 51%, O 49%"}, {"frequency_cm-1": 308, "symmetry": "A1", "area_percent_of_strongest": 22, "kinetic_energy_and_motion": "O 40%, Mg 31%, Al 30%"}, {"frequency_cm-1": 317, "symmetry": "E", "area_percent_of_strongest": 24, "kinetic_energy_and_motion": "Al 37%, Mg 32%, O 30%"}, {"frequency_cm-1": 326, "symmetry": "E", "area_percent_of_strongest": 1, "kinetic_energy_and_motion": "Al 57%, O 43%"}, {"frequency_cm-1": 341, "symmetry": "E", "area_percent_of_strongest": 22, "kinetic_energy_and_motion": "Al 54%, O 46%"}, {"frequency_cm-1": 342, "symmetry": "A1", "area_percent_of_strongest": 41, "kinetic_energy_and_motion": "Al 57%, O 35%"}, {"frequency_cm-1": 363, "symmetry": "A1", "area_percent_of_strongest": 38, "kinetic_energy_and_motion": "Al 63%, O 36%"}, {"frequency_cm-1": 366, "symmetry": "E", "area_percent_of_strongest": 14, "kinetic_energy_and_motion": "O 62%, Al 37%"}, {"frequency_cm-1": 394, "symmetry": "E", "area_percent_of_strongest": 81, "kinetic_energy_and_motion": "O 89%"}, {"frequency_cm-1": 406, "symmetry": "A1", "area_percent_of_strongest": 3, "kinetic_energy_and_motion": "Al 51%, O 37%"}, {"frequency_cm-1": 423, "symmetry": "E", "area_percent_of_strongest": 34, "kinetic_energy_and_motion": "O 69%, Al 30%"}, {"frequency_cm-1": 436, "symmetry": "A1", "area_percent_of_strongest": 1, "kinetic_energy_and_motion": "O 54%, Al 43%"}, {"frequency_cm-1": 453, "symmetry": "E", "area_percent_of_strongest": "<1", "kinetic_energy_and_motion": "O 53%, Al 43%"}, {"frequency_cm-1": 463, "symmetry": "E", "area_percent_of_strongest": 6, "kinetic_energy_and_motion": "O 60%, Al 36%; stretches Al–O"}, {"frequency_cm-1": 476, "symmetry": "E", "area_percent_of_strongest": 22, "kinetic_energy_and_motion": "O 86%"}, {"frequency_cm-1": 489, "symmetry": "E", "area_percent_of_strongest": 11, "kinetic_energy_and_motion": "O 61%, Al 37%; stretches Al–O"}, {"frequency_cm-1": 521, "symmetry": "A1", "area_percent_of_strongest": 92, "kinetic_energy_and_motion": "O 74%, Al 26%"}, {"frequency_cm-1": 531, "symmetry": "A1", "area_percent_of_strongest": 7, "kinetic_energy_and_motion": "O 60%, Al 40%; stretches Al–O"}, {"frequency_cm-1": 534, "symmetry": "E", "area_percent_of_strongest": 15, "kinetic_energy_and_motion": "O 69%, Al 27%; stretches Al–O"}, {"frequency_cm-1": 553, "symmetry": "E", "area_percent_of_strongest": 22, "kinetic_energy_and_motion": "O 52%, Al 48%; stretches Al–O"}, {"frequency_cm-1": 574, "symmetry": "E", "area_percent_of_strongest": 3, "kinetic_energy_and_motion": "O 75%, Al 19%"}, {"frequency_cm-1": 587, "symmetry": "A1", "area_percent_of_strongest": 2, "kinetic_energy_and_motion": "Al 72%, O 26%; stretches Al–O"}, {"frequency_cm-1": 591, "symmetry": "E", "area_percent_of_strongest": 6, "kinetic_energy_and_motion": "Al 47%, O 47%; stretches Al–O"}, {"frequency_cm-1": 603, "symmetry": "A1", "area_percent_of_strongest": 6, "kinetic_energy_and_motion": "O 50%, Al 44%"}, {"frequency_cm-1": 618, "symmetry": "E", "area_percent_of_strongest": 25, "kinetic_energy_and_motion": "O 82%, Al 17%; stretches Al–O"}, {"frequency_cm-1": 621, "symmetry": "A1", "area_percent_of_strongest": 23, "kinetic_energy_and_motion": "Al 51%, O 49%; stretches Al–O"}, {"frequency_cm-1": 624, "symmetry": "E", "area_percent_of_strongest": 15, "kinetic_energy_and_motion": "Al 54%, O 46%; stretches Al–O"}, {"frequency_cm-1": 649, "symmetry": "E", "area_percent_of_strongest": 4, "kinetic_energy_and_motion": "O 76%, Al 20%"}, {"frequency_cm-1": 655, "symmetry": "A1", "area_percent_of_strongest": 10, "kinetic_energy_and_motion": "Al 52%, O 48%; stretches Al–O"}, {"frequency_cm-1": 666, "symmetry": "A1", "area_percent_of_strongest": 7, "kinetic_energy_and_motion": "Al 72%, O 28%; stretches Al–O"}, {"frequency_cm-1": 671, "symmetry": "E", "area_percent_of_strongest": 4, "kinetic_energy_and_motion": "O 75%, Al 23%"}, {"frequency_cm-1": 678, "symmetry": "A1", "area_percent_of_strongest": 19, "kinetic_energy_and_motion": "O 81%, Al 16%; stretches Al–O"}, {"frequency_cm-1": 704, "symmetry": "E", "area_percent_of_strongest": 12, "kinetic_energy_and_motion": "O 74%, Al 22%; stretches Al–O"}, {"frequency_cm-1": 743, "symmetry": "A1", "area_percent_of_strongest": 23, "kinetic_energy_and_motion": "O 90%; stretches Al–O"}, {"frequency_cm-1": 771, "symmetry": "E", "area_percent_of_strongest": 24, "kinetic_energy_and_motion": "O 73%, Al 27%; stretches Al–O"}, {"frequency_cm-1": 772, "symmetry": "A1", "area_percent_of_strongest": 6, "kinetic_energy_and_motion": "O 85%; stretches Al–O"}, {"frequency_cm-1": 780, "symmetry": "A1", "area_percent_of_strongest": 11, "kinetic_energy_and_motion": "O 79%, Al 21%; stretches Al–O"}, {"frequency_cm-1": 813, "symmetry": "E", "area_percent_of_strongest": 26, "kinetic_energy_and_motion": "O 76%, Al 24%; stretches Al–O"}, {"frequency_cm-1": 818, "symmetry": "A1", "area_percent_of_strongest": 11, "kinetic_energy_and_motion": "O 90%"}, {"frequency_cm-1": 873, "symmetry": "A1", "area_percent_of_strongest": 32, "kinetic_energy_and_motion": "O 75%, Al 24%; stretches Al–O"}, {"frequency_cm-1": 894, "symmetry": "A1", "area_percent_of_strongest": 4, "kinetic_energy_and_motion": "O 79%, Al 20%; stretches Al–O"}], "optical_modes_by_where_symmetry_allows_them": {"Raman and infrared": "20A1 + 26E", "neither Raman nor infrared": "6A2"}, "mean_electronic_permittivity": 2.96}, "structure": {"cell": {"a": 5.659, "c": 27.115}, "sites": [["Mg", "3a", 0, 0, 0.0002], ["Al", "3a", 0, 0, 0.1186], ["Al", "3a", 0, 0, 0.3121], ["Al", "3a", 0, 0, 0.5], ["Al", "3a", 0, 0, 0.6207], ["Al", "9b", 0.1613, 0.8387, 0.8894], ["Al", "9b", 0.168, 0.832, 0.3964], ["O", "3a", 0, 0, 0.1873], ["O", "3a", 0, 0, 0.4343], ["O", "3a", 0, 0, 0.6873], ["O", "3a", 0, 0, 0.9275], ["O", "9b", 0.1542, 0.8458, 0.2675], ["O", "9b", 0.1654, 0.8346, 0.7625], ["O", "9b", 0.1659, 0.8341, 0.5236], ["O", "9b", 0.1871, 0.8129, 0.0214]], "relaxed_in": "r²SCAN", "starting_structure": "a calculated one from the Materials Project"}, "ground_state": {"method": "r²SCAN", "program": "dft", "energy_above_hull_meV_per_atom": 30, "magnetic_order": "none"}, "notes_on_the_results": {"notes": ["The line at 521 cm⁻¹ is 92% as strong as the strongest, so a small error could make them change places.", "In the vibration at 254 cm⁻¹, with the largest move of an atom taken as 0.1 Å, the first-order changes of length include −0.02 to +0.03 Å for Al–O (1.75 to 2.01 Å long, and changing most at 2.01) and −0.04 to +0.02 Å for Mg–O (1.92 to 1.97 Å long, and changing most at 1.97).", "For the three strongest lines, the sites with at least 15% of the kinetic energy are: Mg (27%), Al5 (16%) and O6 (15%) in the A1 line at 254 cm⁻¹; O7 (30%) and O6 (23%) in the A1 line at 521 cm⁻¹; O3 (31%) and O8 (26%) in the E line at 394 cm⁻¹. An element's sites are numbered in the structure's order.", "Polar modes are given at their transverse frequencies, with only the Raman area that is scattered within about 15 cm⁻¹ of those. Their longitudinal and oblique waves scatter at other frequencies, up to 927 cm⁻¹, and are left out of the lines, the total and the shares.", "A separate calculation of its harmonic spectrum, by frozen waves, found no imaginary mode at its own wavevectors.", "The structure was relaxed with older ones. The vibrations, the Born charges and the permittivity have the older ones too."]}, "run_times": {"this_property": ["r²SCAN DFPT Γ-point phonons, permittivity and Born charges with their ground state (27 atoms, 32 k-points, further k-points of its own for the field's response): 24 s on 16 vCPUs (AMD EPYC).", "r²SCAN DFPT Raman tensors and χ⁽²⁾ with their ground state (27 atoms, 3×3×3 k-mesh, further k-points of its own for the field's response): 1.9 min on 16 vCPUs (Intel Xeon).", "Together these used 36 vCPU-minutes."]}}